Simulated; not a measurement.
{"material": "amorphous GeO₂", "defect": "Nb in place of Ge", "method": "These results are calculated by density functional theory, in the hybrid HSE06 unless a key names another functional. The film is modelled by 6 periodic cells, with no surface, which were chosen from 11 for a low energy and a wide gap. First the learned potential PET-MAD-S 1.6 quenched them from the melt at about 60 K/ps, with springs to keep hot anions from pairing. r²SCAN then aged each by keeping whichever of over 100 local disturbances lowered it, and r²SCAN+rVV10 relaxed it to zero stress. Plain r²SCAN then relaxed its atoms once more. Each site is a random Ge atom of a cell. The film only relaxes about the defect, and isn't melted or annealed with it, so an impurity that was there during growth may be bonded otherwise. Our plane-wave PAW DFT code relaxed each charge at fixed volume and spin, first in r²SCAN (500 eV) from distorted starts and from the neighbouring charges' structures, and then in HSE06 (450 eV) from the best of those, at the k-point (¼, ¼, ¼), with Γ too for the band edges. Spin–orbit coupling and zero-point motion are left out. Charged cells have Kumagai and Oba's correction, and vertical levels that of Gake et al., both in our own code, with the film's dielectric constants from perturbation theory in r²SCAN, at Γ in one to three of its cells.", "known_error": "In our tests, mostly on vacancies, H and main-group guests in oxides and nitrides, a site's thermodynamic level in HSE06 moved by 0.05 eV in VASP at the same structures (root mean square), by 0.2 in a cell four times as large, and by 0.2 with 60% more starts, which moved a mean of six sites by 0.1. Most hardly moved, and a few by 1 eV or more. Those starts moved HSE06's vertical levels by 0.4 eV, and formation energies in both HSE06 and r²SCAN by 0.2, apart from two sites in Si₃N₄. Where we compared them, HSE06's gaps of such cells lay from about 1.5 eV under measured ones (SiO₂ and AlN) to about 1 over (Nb₂O₅), so whether a level near an edge is in a real film's gap isn't settled.", "check_against_measurements": "In HSE06, eleven vertical levels in amorphous oxides were 0.9 eV from measured absorption, photoemission and detrapping energies (root mean square), which misses our bar of 0.6, though an absorption also has the attraction that these leave out. The error in a change was 1.2 eV, against 2.1 for predicting none. HSE06's thermodynamic levels in two silicate glasses failed against redox potentials in melts: under 80% of pairs were in order, and changes were worse than predicting none. A melt compensates each charge and these cells don't, and the errors follow the defect's charge, by about 1 eV for each unit.", "definitions": "A level is the Fermi level at which two relaxed charges are equal in energy, whatever barrier lies between them. A vertical level keeps the atoms of its first charge, and has no attraction between electron and hole. Each method's edges are its own highest filled and lowest empty levels of the same cell with nothing added. They can be tail states, and they and the film's own traps can lie on the miscoordinated atoms that a fast quench leaves. U is the level at which a charge gains an electron less that at which it loses one. It is given only at sites where every carrier is on or beside the defect, and the spin on the Nb changes in both steps with no bond between anions made or broken, so its mean needn't be the difference of the mean levels. A carrier counts as spread if under about half of it lies in a sphere of 15 atoms' volume. So small a cell can't hold a shallow, hydrogen-like state. A state with no unpaired electron is spin-restricted. Each method has its own state of each charge, which is the lowest that it found, except that one with a spread carrier has to be 0.7 eV lower to count, and one with a carrier trapped elsewhere 0.5 eV. Charges that weren't tried can be lower, as the film itself can trap further carriers. A bond is any contact within 0.45 Å of the covalent radii's sum that no third atom bridges at over 80°. Formation energies have the Fermi level at the method's own valence edge, and exchange atoms with bcc Nb and Ge. They leave out what the glass itself gained, where undoing the defect shows a gain. If the Nb held all the change, its formal valence would be the charge plus 4.", "charges_tried": ["+1", "0", "−1"], "sites": 6, "levels": [{"charges": "+1/0", "above_valence_edge_in_hse06_ev": {"mean": 4.47, "standard_deviation": 0.16, "sites": 6}, "below_conduction_edge_in_hse06_ev": {"mean": 0.76, "standard_deviation": 0.14, "sites": 6}, "above_valence_edge_by_site_in_hse06_ev": [4.49, 4.75, 4.47, 4.42, 4.31, 4.35], "above_valence_edge_in_r2scan_ev": {"mean": 3.6, "standard_deviation": 0.19, "sites": 6}}, {"charges": "0/−1", "above_valence_edge_in_hse06_ev": {"mean": 4.76, "standard_deviation": 0.86, "sites": 6}, "below_conduction_edge_in_hse06_ev": {"mean": 0.47, "standard_deviation": 0.92, "sites": 6}, "above_valence_edge_by_site_in_hse06_ev": [4.03, 4.27, 5.89, 3.74, 5.25, 5.35], "above_valence_edge_where_all_carriers_are_on_or_beside_the_defect_in_hse06_ev": {"mean": 4.66, "standard_deviation": 0.92, "sites": 5}, "above_valence_edge_in_r2scan_ev": {"mean": 3.52, "standard_deviation": 0.77, "sites": 5}, "notes_on_hse06": ["At 3 of the 6 sites it lies above the conduction edge, so charge −1 is at best metastable.", "At 1 of the 6 sites a carrier lies mainly on the film's atoms beyond the defect's first neighbours at charge −1, in a trap that the film has anyway or that the defect made.", "At 1 of the 6 sites the spin changes on the atoms beside the Nb, and hardly on the Nb itself."]}, {"charges": "+1/−1", "above_valence_edge_in_hse06_ev": {"mean": 4.61, "standard_deviation": 0.41, "sites": 6}, "below_conduction_edge_in_hse06_ev": {"mean": 0.61, "standard_deviation": 0.46, "sites": 6}, "above_valence_edge_by_site_in_hse06_ev": [4.26, 4.51, 5.18, 4.08, 4.78, 4.85], "above_valence_edge_where_all_carriers_are_on_or_beside_the_defect_in_hse06_ev": {"mean": 4.58, "standard_deviation": 0.45, "sites": 5}, "above_valence_edge_in_r2scan_ev": {"mean": 3.56, "standard_deviation": 0.32, "sites": 5}, "notes_on_hse06": ["At 1 of the 6 sites it lies above the conduction edge, so charge −1 is at best metastable.", "At 1 of the 6 sites a carrier lies mainly on the film's atoms beyond the defect's first neighbours at charge −1, in a trap that the film has anyway or that the defect made."]}], "vertical_levels": [{"from_charge": "+1", "to_charge": "0", "above_valence_edge_in_hse06_ev": {"mean": 5.37, "standard_deviation": 0.03, "sites": 2}, "below_conduction_edge_in_hse06_ev": {"mean": -0.2, "standard_deviation": 0.06, "sites": 2}, "above_valence_edge_by_site_in_hse06_ev": [null, null, 5.39, null, 5.35, null], "notes_on_hse06": ["At 4 of the 6 sites there is no value, as a carrier lay away from the defect, the orbital nearest the gap wasn't the defect's, the changed state wasn't found on it, or a calculation failed. The mean leaves such sites out.", "At 2 of the 6 sites it lies within the conduction band."]}, {"from_charge": "0", "to_charge": "+1", "above_valence_edge_in_hse06_ev": {"mean": 3.16, "standard_deviation": 0.27, "sites": 6}, "below_conduction_edge_in_hse06_ev": {"mean": 2.06, "standard_deviation": 0.28, "sites": 6}, "above_valence_edge_by_site_in_hse06_ev": [2.95, 3.62, 3.3, 3.18, 3.02, 2.91]}, {"from_charge": "−1", "to_charge": "0", "above_valence_edge_in_hse06_ev": {"mean": 3.0, "standard_deviation": 1.39, "sites": 5}, "below_conduction_edge_in_hse06_ev": {"mean": 2.23, "standard_deviation": 1.47, "sites": 5}, "above_valence_edge_by_site_in_hse06_ev": [1.88, 2.1, 4.85, 2.03, null, 4.15], "notes_on_hse06": ["At 1 of the 6 sites there is no value, as a carrier lay away from the defect, the orbital nearest the gap wasn't the defect's, the changed state wasn't found on it, or a calculation failed. The mean leaves such sites out."]}], "u_by_charge_in_hse06_ev": {"0": {"mean": -0.05, "standard_deviation": 0.99, "sites": 4}}, "states_in_hse06": [{"charge": "+1", "sites_where_it_is_the_lowest_of_the_charges_tried_somewhere_in_the_gap": 6, "sites_by_unpaired_electrons": {"0": 6}, "bonds_of_the_added_Nb": {"O": {"mean_number": 4.7, "mean_length_angstrom": 1.93}}, "formation_energy_in_r2scan_ev": {"mean": -5.5, "standard_deviation": 0.27, "sites": 6}}, {"charge": "0", "sites_by_where_its_carriers_lie": {"on or beside the defect": 6}, "sites_where_it_is_the_lowest_of_the_charges_tried_somewhere_in_the_gap": 3, "sites_by_unpaired_electrons": {"1": 6}, "sites_by_element_with_most_spin": {"Nb": 6}, "spin_on_the_added_Nb_where_the_state_has_unpaired_electrons": {"mean": 0.76, "standard_deviation": 0.03, "sites": 6}, "bonds_of_the_added_Nb": {"O": {"mean_number": 4.7, "mean_length_angstrom": 2.0}}, "formation_energy_in_r2scan_ev": {"mean": -1.9, "standard_deviation": 0.27, "sites": 6}}, {"charge": "−1", "sites_by_where_its_carriers_lie": {"on or beside the defect": 5, "some trapped elsewhere in the film": 1}, "sites_where_it_is_the_lowest_of_the_charges_tried_somewhere_in_the_gap": 3, "sites_by_unpaired_electrons": {"0": 3, "2": 3}, "sites_by_element_with_most_spin": {"Nb": 3}, "the_guests_spin_and_bonds_are_of": "the 5 of these sites with no carrier elsewhere", "spin_on_the_added_Nb_where_the_state_has_unpaired_electrons": {"mean": 1.13, "standard_deviation": 0.48, "sites": 2}, "bonds_of_the_added_Nb": {"O": {"mean_number": 4.6, "mean_length_angstrom": 1.97}, "Ge": {"mean_number": 0.6, "mean_length_angstrom": 2.81}}, "formation_energy_in_r2scan_ev": {"mean": 1.62, "standard_deviation": 0.81, "sites": 5}}], "film": {"cells": 6, "atoms_in_a_cell": {"Ge": 36, "O": 72}, "atoms_of_all_its_cells_by_number_of_bonds_in_r2scan": {"Ge": {"4": 215, "5": 1}, "O": {"2": 431, "3": 1}}, "density_in_r2scan_rvv10_g_per_cm3": 3.62, "static_dielectric_constant_in_r2scan": 5.36, "electronic_dielectric_constant_in_r2scan": 2.6, "gap_in_hse06_ev": 5.22, "gap_in_r2scan_ev": 3.94, "cells_found_to_trap_one_hole_stably_with_nothing_added_in_hse06": "6 of 6", "level_of_that_hole_above_valence_edge_in_hse06_ev": {"mean": 0.5, "standard_deviation": 0.11, "sites": 6}, "cells_found_to_trap_one_electron_stably_with_nothing_added_in_hse06": "1 of 6"}, "run_times": ["a batch of r²SCAN relaxations in our DFT code, 85 runs (108 atoms): 17 to 1,333 s each on 16 vCPUs (AMD EPYC, Intel Xeon).", "a batch of r²SCAN single points in our DFT code, 6 runs (108 atoms): 11 to 20 s each on 16 vCPUs (AMD EPYC).", "a batch of HSE06 relaxations in our DFT code, 35 runs (108 atoms): 99 to 1,488 s each on 16 vCPUs (AMD EPYC).", "a batch of HSE06 single points in our DFT code, 12 runs (108 atoms): 38 to 994 s each on 16 vCPUs (AMD EPYC)."]}